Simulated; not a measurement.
{"formula": "MgGaRhO4", "space_group": "Imma", "property": "elastic stiffness", "method": {"name": "r²SCAN, from the stresses under strains of about 1% with the atoms relaxed, at 0 K", "program": "dft", "known_error": "In our tests of r²SCAN on semiconductors and insulators without moments, the bulk modulus was typically 6% from the measured one (167 crystals), and the shear modulus 4%, mostly too high (57)."}, "notes": ["The constants are the independent ones, in Voigt's notation, with x along a and y in the plane of a and b.", "The first three moduli are a polycrystal's, as Hill's means of Reuss's and Voigt's bounds, and they give the sound speeds and the Debye temperature. The hydrostatic bulk modulus is a single crystal's, in the limit of zero pressure. The minimum conductivity is Cahill's estimate of what vibrations alone would carry in the same solid fully disordered, at high temperature, and isn't the crystal's.", "An elastically stable crystal can still have unstable vibrations."], "caution": "The crystal's structure or ground state is in some doubt; see the notes after the results.", "structure": {"cell": {"a": 5.859, "b": 5.975, "c": 8.351}, "sites": [["Mg", "4c", 0.25, 0.25, 0.25], ["Ga", "4e", 0, 0.25, 0.637], ["Rh", "4a", 0, 0, 0], ["O", "8h", 0, 0.0114, 0.2457], ["O", "8i", 0.2409, 0.25, 0.0006]], "relaxed_in": "r²SCAN", "starting_structure": "a calculated one from the Alexandria database"}, "values": {"bulk_modulus_GPa": 200, "shear_modulus_GPa": 83.3, "young_modulus_GPa": 220, "poisson_ratio": 0.32, "elastically_stable": true, "elastic_constants_GPa": {"C11": 320, "C12": 128, "C13": 140, "C22": 346, "C23": 159, "C33": 283, "C44": 90.3, "C55": 78.8, "C66": 77.4}, "density_g_per_cm3": 5.93, "hydrostatic_bulk_modulus_GPa": 200, "bulk_modulus_bounds_GPa": [200, 201], "shear_modulus_bounds_GPa": [82.6, 84.1], "universal_anisotropy_index": 0.09, "bulk_over_shear_modulus": 2.4, "young_moduli_along_x_y_z_GPa": [241, 247, 186], "linear_compressibilities_along_x_y_z_per_TPa": [1.75, 1.37, 1.9], "longitudinal_sound_speed_km_per_s": 7.24, "transverse_sound_speed_km_per_s": 3.75, "mean_sound_speed_km_per_s": 4.2, "debye_temperature_K": 572, "minimum_lattice_thermal_conductivity_W_per_m_K": 1.7}, "ground_state": {"method": "r²SCAN", "program": "dft", "energy_above_hull_meV_per_atom": 0, "magnetic_order": "none"}, "notes_on_the_results": {"notes": ["The remaining notes are on the crystal's structure and ground state.", "In our tests on compounds of Rh, Ir, Pd, Pt or Au with oxygen or a halogen, so narrow a gap in r²SCAN was typically 45 to 65% narrower than HSE06's, which may itself be too wide."]}, "run_times": {"this_property": ["r²SCAN relaxation in a fixed cell for the elastic constants, 7 runs (14 atoms, 5×5×5 k-mesh): from 6 s (1 step) to 12 s (5 steps) on 16 vCPUs (AMD EPYC), summing to 71 s."]}}